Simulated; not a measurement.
{"formula": "Dy3Rh4Ge13", "space_group": "Pm-3n", "property": "electric field gradients and quadrupole couplings", "method": {"name": "r²SCAN", "program": "our DFT code", "known_error": "In our tests on 74 crystals, 83 quadrupole couplings of various elements lay typically 10% from the measured ones, and within 25% four times in five, though small ones can be far off."}, "notes": ["The gradients are for atoms at rest. Vzz is the tensor's principal value of largest size. A coupling is the size of eQVzz/h, for the isotope's tabulated quadrupole moment Q (Stone, IAEA, INDC(NDS)-0833, 2021). A site's number counts its element's sites in the structure's order.", "In our tests on five metals of lanthanides with 4f in the core, each relaxed in both codes, our DFT code's and VASP's gradients at atoms other than the lanthanide and Pt differed by up to a quarter, and small ones and their asymmetries by more.", "Any hyperfine field from the 4f moments of Dy is left out.", "The remaining notes are on the crystal's structure and ground state.", "Dy is calculated as trivalent, with its 4f electrons held in the core, so their moment and levels are left out. Its PAW file is pslibrary's, regenerated with an added f projector that was set by agreement with VASP."], "caution": "Some of these results are doubtful; see the notes after them.", "values": {"sites": {"Dy": {"Vzz_1e21_V_per_m2": null}, "Rh": {"Vzz_1e21_V_per_m2": 2.44, "asymmetry": 0.0}, "Ge1": {"Vzz_1e21_V_per_m2": 0.0}, "Ge2": {"Vzz_1e21_V_per_m2": 13.6, "asymmetry": 0.71, "Vzz_axis": "at 90° to its shortest bond (to Rh)", "isotope": "73Ge", "quadrupole_coupling_size_MHz": 64.6, "highest_NQR_line_MHz": 10.3}}}, "structure": {"cell": {"a": 8.952}, "sites": [["Dy", "6c", 0.25, 0, 0.5], ["Rh", "8e", 0.25, 0.25, 0.25], ["Ge", "2a", 0, 0, 0], ["Ge", "24k", 0, 0.1465, 0.3087]], "relaxed_in": "r²SCAN", "starting_structure": "a calculated one from the Materials Project"}, "ground_state": {"method": "r²SCAN", "program": "our DFT code", "energy_above_hull_meV_per_atom": 73, "magnetic_order_without_4f_moments": "none"}, "notes_on_the_results": {"notes": ["In 10²¹ V/m², Vzz comes out as +12.5 (asymmetry 0.00) at Dy. That isn't given as a value, since the 4f electrons are frozen as a round shell, which leaves out their own gradient.", "By Löwdin's projections, Ge2's p orbital along the axis of Vzz holds 0.75 electrons, and the two across it 0.95 each on average. These counts move charge from anions to cations, so they compare only between sites with like neighbours, and to about 0.03 electron. In our tests such counts followed large changes of a gradient, but not always those of about 10%.", "At Rh, a coarser mesh of k-points may change the gradient by up to a quarter, or by 0.04 × 10²¹ V/m² where it is small."]}, "run_times": {"this_property": ["Our DFT code, r²SCAN single point with electric field gradients, 2 runs (40 atoms): 37 s (5×5×5 k-mesh) and 45 s (128 k-points) on 16 vCPUs (Intel Xeon).", "Our DFT code, r²SCAN single point (40 atoms, 128 k-points): 71 s on 16 vCPUs (Intel Xeon).", "Together these used 41 vCPU-minutes."]}}